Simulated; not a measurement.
{"formula": "CaFeTi2O6", "space_group": "P4_2/nmc", "property": "dielectric response", "method": {"name": "r²SCAN+U (U = 2.5 eV on Fe and 1.4 eV on Ti) finite displacements for the vibrations and the Born charges, by forces and Berry phases, and HSE06 perturbation theory for the electronic permittivity, at 0 K, in its magnetic order", "program": "dft", "known_error": "In our tests of this method on magnetic insulators in which HSE06 gave a value, most of them with a U, the electronic permittivity was typically 5% from the measured one (12 crystals, whose mean errors reached 10%), and the static one typically 7% (15, many measured at room temperature, whose mean errors reached 21%)."}, "notes": ["Perturbation theory here doesn't take r²SCAN with spin, so the electronic permittivity is HSE06's, on the same structure.", "The indices and the reflectance, at normal incidence, hold well below the gap and above the vibrations, and the polarisability is by Clausius and Mossotti's relation. A single permittivity is a mean over directions, and the single index and the reflectance follow from the mean electronic permittivity. The principal indices are listed lowest first, and the birefringence is their spread.", "Tensors have x along a and y in the plane of a and b, and a Born tensor is that of the atom at its site's listed position, with a row for each direction of the field. An element's sites are numbered in the structure's order.", "The listed frequencies are harmonic, at Γ and transverse, with each degenerate set given once, and a negative one is imaginary. Stability away from Γ wasn't calculated.", "The remaining notes are on the crystal's structure and ground state.", "In our tests on oxides, the gap in r²SCAN with a U missed measured ones by 0.5 eV on average, and was about as often too wide as too narrow.", "r²SCAN+U can choose the wrong magnetic order, or give one to a crystal that really has none."], "caution": "Some of these results are doubtful; see the notes after them.", "structure": {"origin_choice": 2, "cell": {"a": 7.495, "c": 7.582}, "sites": [["Ca", "4d", 0.25, 0.25, 0.2227], ["Fe", "2a", 0.75, 0.25, 0.75], ["Fe", "2b", 0.75, 0.25, 0.25], ["Ti", "8e", 0, 0, 0], ["O", "8f", 0.0569, 0.9431, 0.25], ["O", "8g", 0.25, 0.0561, 0.9636], ["O", "8g", 0.25, 0.5418, 0.5726]], "relaxed_in": "r²SCAN+U (U = 2.5 eV on Fe and 1.4 eV on Ti)", "starting_structure": "a calculated one from the Materials Project"}, "values": {"static_permittivity": null, "electronic_permittivity": 5.57, "ionic_permittivity": null, "refractive_index": 2.36, "principal_refractive_indices": [2.342, 2.368, 2.368], "birefringence": 0.026, "reflectance_below_the_gap": 0.164, "electronic_polarisability_Å3_per_formula_unit": 15.3, "static_permittivity_tensor": null, "electronic_permittivity_tensor": [[5.61, 0, 0], [0, 5.61, 0], [0, 0, 5.48]], "born_charges_e": [{"site": "Ca", "mean": 2.42, "tensor": [[2.54, 0, 0], [0, 2.22, 0], [0, 0, 2.5]]}, {"site": "Fe1", "mean": 2.48, "tensor": [[2.84, 0, 0], [0, 2.84, 0], [0, 0, 1.77]]}, {"site": "Fe2", "mean": 2.35, "tensor": [[2.21, 0, 0], [0, 2.21, 0], [0, 0, 2.63]]}, {"site": "Ti", "mean": 6.66, "tensor": [[7.12, 0.35, -0.35], [-0.49, 6.38, 0.71], [0.69, -0.51, 6.48]]}, {"site": "O1", "mean": -2.95, "tensor": [[-2.03, 0.28, 0.04], [0.28, -2.03, 0.04], [0.01, 0.01, -4.8]]}, {"site": "O2", "mean": -3.1, "tensor": [[-5.46, 0, 0], [0, -1.86, -0.06], [0, 0.16, -1.99]]}, {"site": "O3", "mean": -3.03, "tensor": [[-4.86, 0, 0], [0, -2.18, -0.38], [0, -0.07, -2.04]]}], "infrared_active_frequencies_cm-1": [-54, -22, 77, 103, 119, 126, 156, 163, 173, 195, 208, 245, 262, 277, 308, 336, 336, 349, 388, 396, 420, 448, 452, 471, 473, 509, 516, 525, 584], "permittivity_that_each_adds": null, "other_optical_frequencies_cm-1": [75, 91, 98, 105, 134, 144, 155, 158, 170, 170, 182, 189, 227, 231, 247, 258, 264, 268, 275, 278, 285, 286, 301, 302, 338, 348, 351, 362, 376, 382, 382, 399, 408, 411, 417, 422, 427, 459, 468, 476, 480, 481, 486, 502, 507, 508, 511, 523, 533, 545, 567, 591, 688, 699, 752, 758, 777], "highest_polar_longitudinal_frequency_cm-1": 780}, "ground_state": {"method": "r²SCAN+U", "program": "dft", "energy_above_hull_meV_per_atom": 11, "magnetic_order": "ferromagnetic", "kind_of_order_is_decided_in_this_method": false}, "notes_on_the_results": {"notes": ["Those differ slightly, which adds to the error of any difference between the runs, and can by itself fail a check.", "The static permittivity is too unsure to count as a result. A vibration at Γ is imaginary, at 54i cm⁻¹, so in r²SCAN+U the crystal would distort, unless zero-point motion or heat holds it. The ions' response holds only at a minimum. Moving the atoms along the vibration at 54i cm⁻¹ would lower the space group to P4_2mc. From the electrons and the real vibrations alone, the static permittivity would be 167 in the plane of a and b and 61.3 along c, with a mean of 132. That leaves out a polar vibration that came out imaginary or at zero, so a real crystal's value may be far higher for a field along that vibration's dipole.", "The lowest optical vibration's kinetic energy is 38% Fe, 34% Ti and 27% O, and the highest one's 100% O.", "By site, the lowest vibration's kinetic energy is 34% Ti, 31% Fe1 and 12% O3.", "Where the gap without exact exchange is narrow or closed, as it is here, HSE06's electronic permittivity can be far off.", "The structure's symmetry forbids piezoelectricity.", "For comparison, the crystal was relaxed again and calculated wholly in PBEsol, with a U of 3.5 eV on Fe. Its volume there is 1.4% smaller. Its gap on the k-mesh is then 1.09 eV. That gives a mean electronic permittivity of 7.11 and no firm static one, with the lowest vibration at 407i cm⁻¹. That relaxation, and any run in PBEsol with phonons or Berry phases, count in this record's times, but not in its values.", "The remaining notes are on the crystal's structure and ground state.", "The magnetic order is undecided, since the lowest states are too close to rank with confidence.", "The gap depends on the order: in r²SCAN+U and on the same k-points, another state, with opposed spins and no net moment, has a gap that is 0.10 eV wider."]}, "run_times": {"this_property": ["r²SCAN+U finite-difference Γ-point phonons with their ground state (40 atoms, 54 k-points, spin-polarised): 30 min on 16 vCPUs (AMD EPYC).", "r²SCAN+U single point with Berry-phase polarisation, 23 runs (40 atoms, 5×5×5 k-mesh, spin-polarised): 26 s to 5.6 min each on 16 vCPUs (AMD EPYC), summing to 80 min.", "HSE06 single point (40 atoms, 3×3×3 k-mesh, spin-polarised): 8.6 min on 16 vCPUs (AMD EPYC).", "HSE06 DFPT permittivity and Born charges with their ground state (40 atoms, 3×3×3 k-mesh, further k-points of its own for the field's response, spin-polarised): 14 min on 32 vCPUs (AMD EPYC).", "PBEsol+U single point (40 atoms, 3×3×3 k-mesh, spin-polarised): 37 s on 4 vCPUs (AMD EPYC).", "PBEsol+U search for the lowest filling of the orbitals (40 atoms, 8 k-points, spin-polarised, light settings): 4.5 min on 4 vCPUs (AMD EPYC).", "PBEsol+U single point (40 atoms, 3×3×3 k-mesh, spin-polarised): 27 s on 4 vCPUs (AMD EPYC).", "PBEsol+U single point (40 atoms, 5×5×5 k-mesh, spin-polarised): 22 s on 16 vCPUs (AMD EPYC).", "PBEsol+U relaxation (40 atoms, 3×3×3 k-mesh, spin-polarised, 6 steps): 30 s on 16 vCPUs (AMD EPYC).", "PBEsol+U single point with band energies, 2 runs (40 atoms, 5×5×5 k-mesh, spin-polarised): 19 s (bands at 3 k-points) and 29 s (bands at 24 k-points) on 16 vCPUs (AMD EPYC).", "PBEsol+U DFPT Γ-point phonons, permittivity and Born charges with their ground state (40 atoms, 54 k-points, 96-point k-mesh for the field's response in a reduced basis, spin-polarised): 62 min on 32 vCPUs (AMD EPYC).", "Together these used 73 vCPU-hours."]}}